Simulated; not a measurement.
{"formula": "AlF3", "space_group": "P4/nmm", "property": "point defect", "of": {"defect": "interstitial Li"}, "method": {"name": "r²SCAN supercell at one k-point, searched from several starting structures in PBEsol, corrected for its size, and set against HSE06's band edges", "program": "VASP 6.6.1, with our DFT code for the band edges and the permittivity, and pydefect 0.10.1 for the correction", "known_error": "This sort of defect wasn't checked systematically, but donors' levels deeper than 0.1 eV were 0.4 eV from measured ones on average, and anion vacancies' 0.6 eV; formation energies were 0.5 eV off for Schottky and Frenkel pairs, nearly all in halides, and a like calculation of neutral oxygen vacancies was 0.8 eV off."}, "notes": ["Charges from +1 to −1 were calculated, in a supercell of 128 atoms whose images lie 12.5 Å apart. There, at one mean-value k-point, away from Γ, VASP relaxed eight defect structures with PBEsol, and then, with r²SCAN, the best at each charge that the defect held. A relaxation stops, often at its first step in the second functional, once it is predicted to gain under 4 meV more in the first or 8 meV in the second, and that gain is counted. One that runs out of steps may have up to 50 meV left. The size correction (after Kumagai and Oba) uses a static permittivity of 4.4 to 4.8 by axis.", "Only its likeliest places were calculated, so a lower one may have been missed. Only the nearest neighbours are listed, so longer bonds may be left out. HSE06 often makes so wide a gap too narrow, by a few tenths of an eV or, in the widest, by over 2 eV, so levels may lie further from one edge or both than is given, and one just inside the true gap may be missed. The edges' error also passes into the formation energies of charged states, and of those with a shallow or localised carrier.", "The remaining notes are on the crystal's structure and ground state.", "A real form can lie above another if it is made at high pressure or temperature. DFT can also misrank two forms, as r²SCAN puts rutile above anatase, and hcp Co above bcc.", "The gap of a halide in r²SCAN is typically 25 to 35% too narrow, by our tests."], "caution": "Some of these results are doubtful; see the notes after them.", "values": {"host_band_gap_eV": 10.03, "stable_charges": [1, 0], "further_charges_may_be_stable": true, "transition_levels": [{"charges": "+1/0", "above_valence_band_eV": null, "below_conduction_band_eV": null}], "formation_energy_with_fermi_level_at_valence_band_top_eV": {"+1": -6.17, "0": null}, "formation_energy_with_fermi_level_in_mid_gap_eV": -1.16, "growth_for_these_energies": {"favours_the_defect": "most", "chemical_potentials_from_elements_at_0_K_eV": {"Li": -1.33}, "in_equilibrium_with": ["elemental Al", "solid Li₃AlF₆ from the Materials Project"]}, "unpaired_electrons": {"+1": 0, "0": 1}}, "structure": {"origin_choice": 2, "cell": {"a": 10.2, "c": 7.188}, "sites": [["Al", "2c", 0.25, 0.25, 0.0907], ["Al", "2c", 0.25, 0.25, 0.5876], ["Al", "4d", 0, 0, 0], ["Al", "8i", 0.25, 0.5864, 0.6715], ["F", "2c", 0.25, 0.25, 0.3378], ["F", "2c", 0.25, 0.25, 0.8412], ["F", "4f", 0.75, 0.25, 0.2448], ["F", "8h", 0.1267, 0.8733, 0.5], ["F", "8i", 0.25, 0.0764, 0.5887], ["F", "8j", 0.1212, 0.1212, 0.0909], ["F", "16k", 0.0516, 0.6225, 0.1629]], "relaxed_in": "r²SCAN", "starting_structure": "a measured one from the Crystallography Open Database"}, "ground_state": {"method": "r²SCAN", "program": "our DFT code", "energy_above_hull_meV_per_atom": 23, "magnetic_order": "none"}, "notes_on_the_results": {"notes": ["Aligned by the mean electrostatic potential, HSE06's valence-band top lies 1.17 eV below r²SCAN's, and its conduction-band bottom 0.25 eV above r²SCAN's, whose gap is 8.61 eV with the supercell's settings. Unless it is said below, a deep level stays put while those edges move, so its depth changes by that edge's shift.", "It isn't known whether the defect can turn negative.", "At a charge of +1, it has 7 F at 2.02 to 2.44 Å. At a charge of 0 the defect has the localised electron. 43% of its orbital is on one Al, with 32% in all on three F and 9% on one Li nearby. The Al's 6 bonds to F, of 1.77 to 1.95 Å, lengthen by between 0.03 and 0.71 Å.", "From its element at 0 K, whatever else that would form, it costs 1.33 eV less.", "The following capture's numbers are only for information, and aren't settled, since the energy of one of its two charges isn't. At a charge of 0 the defect can capture a hole from the valence-band top, which frees 8.30 eV. The atoms then move, by 7.2 amu^½ Å in mass-weighted distance, and give 3.52 eV to phonons, so the emission peaks at 4.78 eV. Of that relaxation, 0.58 eV is the correction for the cell's size, mostly for the ions' polarisation beyond it. The motion and its forces are only those within the cell. By the forces that set off that motion, the phonons' mean energy is 55 meV, and so the Huang–Rhys factor is 64. That makes the band 1.03 eV wide at half its height in the cold, and 1.17 eV at 300 K. The two states' parabolas cross 1.6 eV up, which is the classical barrier to capture without light. Any error in HSE06's gap passes into these energies.", "At a charge of 0 the electron is loosely trapped. In our tests such ones came out up to 1.1 eV deeper than in HSE06, so that charge's energy and levels aren't settled.", "These numbers aren't settled, and are only for information. With the Fermi level at the valence-band top, the formation energy came out at 2.13 eV at a charge of 0. A localised carrier's energy is from an orbital of the distorted cell without it, and moves with its band edge from r²SCAN to HSE06. Counted from the valence-band top, the runs put the level (+1/0) at 8.30 eV.", "F₂ is taken as no richer than at 1000 K and 1 bar, and all else is at 0 K. With the Fermi level less than 6.17 eV above the valence-band top its energy is below zero, so it would form until it had pushed the Fermi level back.", "The remaining notes are on the crystal's structure and ground state.", "The crystal lies 23 meV per atom above another structure of this formula, a measured one (COD 1000467) in space group R-3c."]}, "run_times": {"this_property": ["Our DFT code, r²SCAN single point (64 atoms, 16 k-points): 34 s on 4 vCPUs (AMD EPYC).", "Our DFT code, HSE06 single point (64 atoms, 8 k-points): 1.8 min on 32 vCPUs (AMD EPYC).", "Our DFT code, r²SCAN single point with band energies (64 atoms, 36 k-points, bands at 4 k-points): 17 s on 16 vCPUs (AMD EPYC).", "Our DFT code, r²SCAN DFPT Γ-point phonons, permittivity and Born charges with their ground state (64 atoms, 16 k-points, further k-points of its own for the field's response): 3.8 min on 16 vCPUs (AMD EPYC).", "pydefect, finite-size charge corrections, 15 runs: 2 to 3 s each on 4 vCPUs (AMD EPYC), summing to 31 s.", "Its runs, timed or not, include those on the perfect crystal, and any on an element, but not those behind its hull of competing phases."]}}